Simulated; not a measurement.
{"molecule": "Ru(NH2)", "what": "How amidoruthenium ionises, takes up an electron and breaks into ions, in the gas", "formula": "H2NRu", "ligands": {"NH2": "amido"}, "about": "Each species is calculated as one molecule in vacuum, in its lowest form found. Molecules are chosen to fill series, and some have never been made.", "series": ["The ions of M(NH2), in the gas", "The ions of RuX, in the gas", "The ions of RuFₙ(NH2), in the gas", "The ions of RuClₙ(NH2), in the gas", "The ions of Ru(NH2)ₙ, in the gas", "Ions by the loss of NH2 from M(NH2), in the gas", "Ions by the loss of X from RuX, in the gas", "Ions by the loss of NH2 from RuFₙ(NH2), in the gas", "Ions by the loss of NH2 from RuClₙ(NH2), in the gas", "Ions by the loss of NH2 from Ru(NH2)ₙ, in the gas"], "method": {"program": "PySCF 2.15.1, with density fitting. Our own code converges most of its orbitals, by direct minimisation, moves the atoms, and does some of its sums in a faster order.", "structures": "Relaxed in ωB97X-D3(BJ) and def2-TZVP (def2-SVP on C and H past 12 atoms), with core potentials beyond Kr, and with diffuse s and p functions for an anion. Differences of its forces gave the harmonic vibrations. Hirshfeld's charges and spins rest on spherical, spin-restricted Hartree–Fock atoms in their ground configurations, with fractional fillings.", "search": "A neutral's shapes, conformers and spins were searched with the learned potential OrbMol-v2, and then with DFT. Each ion was relaxed in its likely spins, first in def2-SVP, from the neutral's structure, from forms that the potential proposed and, with up to 8 atoms, from stretched and bent ones. It's the lowest form that any start reached, even if its bonds changed. Other isomers weren't searched for, and may lie lower.", "energies": "Differences of single points on those structures, with all electrons and scalar relativity (X2C), in x2c-TZVPPall with diffuse s, p and d functions (on H, x2c-TZVPall with a diffuse s). Each electronic state is the lowest found in ωB97X-D3(BJ), and the other methods start from it. Open shells are unrestricted, and so is a singlet where that was found to lower it. The main method is ωB97M-V, whose VV10 term is added after convergence, and B2GP-PLYP is a double hybrid. Each species has the spin that is lowest in ωB97M-V, unless all three other functionals put another lower. PBE0, and r²SCAN more so, tend to spread a hole or an extra electron too widely, which makes such ions too stable. An anion counts only if it holds its electron, in ωB97M-V and at its own structure, since the energy of one that doesn't depends on the basis.", "CCSD(T)": "On BHandHLYP's determinant of the same state, in x2c-QZVPPall with diffuse s to f functions (on H, x2c-TZVPPall with diffuse s and p). The empty orbitals are cut to the natural ones with fillings over about 10⁻⁴, and MP2 adds the rest. The valence is correlated, with the outer core of groups 1 to 12 and the filled d shell of groups 13 and 14. It isn't extrapolated to a complete basis.", "shared_terms": "Every method's value includes the same spin–orbit shift, from two-component X2C with Boettger's screening, in a split-valence basis, with 30% exact and 70% non-collinear Slater exchange, whose spin part is scaled where a transition metal's spin would otherwise change. In tests that scaling itself lowered a state by up to 0.14 eV (2% of an ionisation energy), and which states had it isn't recorded. The shift can also miss much of a degenerate level's lowering, which matters most in small radicals of heavy metals. Adiabatic values and thresholds are for 0 K, with the same unscaled zero-point energies. Vertical ones have none. An affinity is positive where the anion lies below the neutral.", "neutrals_whose_search_was_refined_in_PBE0-D3(BJ)_in_dft": ["NH2"]}, "checks_against_measurements": ["On 24 measured vertical ionisation energies of transition metals' compounds (d⁰ and d¹⁰ halides and oxides, metallocenes and two carbonyls), ωB97M-V is off by a mean of 0.22 eV (2.3%), which passes the limit of 5% that was set beforehand, as do its trends. It had no case like this one, so this counts as unchecked.", "On 23 measured adiabatic ionisation energies of transition metals' compounds (small oxides, carbonyls, Cp compounds and three monofluorides), ωB97M-V is off by a mean of 0.22 eV (2.9%), which passes the limit of 5% that was set beforehand, as do its trends. It had no case like this one, so this counts as unchecked.", "On 36 measured adiabatic electron affinities of transition metals' compounds (mostly oxides and carbonyls, with only two halides), ωB97M-V is off by a mean of 0.20 eV (9.8%), which passes the limit of 12% that was set beforehand, as do its trends. It had no case like this one, so this counts as unchecked.", "On 14 measured vertical detachment energies (two thirds of them of metal halides' closed-shell anions), ωB97M-V is off by a mean of 0.13 eV (2.7%), but that is too few to judge. It gave no value for 1 more. Its mean signed error is -2.0%, and its largest is 0.22 eV. Its differences between related molecules are 17% off, and 5 of the 5 that are clearly not zero have the right sign. The other methods' mean errors are PBE0-D3(BJ) 11.1% on 14, r²SCAN-D4 15.0% on 14, B2GP-PLYP-D3(BJ) 5.4% on 14, CCSD(T) 1.2% on 14.", "On 16 measured thresholds of dissociative ionisation (of halomethanes, three hydrides and three carbonyls), ωB97M-V is off by a mean of 0.25 eV (2.1%), which passes the limit of 3% that was set beforehand, as do its trends. It had no case like this one, so this counts as unchecked.", "Vertical affinities and the other thresholds have no check of their own."], "check_of_the_search": "120 of these molecules, of up to 25 atoms, were drawn at random and calculated again from other starts, with twice the search. Of 63 main-group ones, 59 kept their ionisation energies and adiabatic affinity within 0.05 eV (about 0.5% of an ionisation energy), and in 1 a value changed by over 0.2 eV or only one search found the ion. Of 57 with a transition metal, 54 kept their ionisation energies and adiabatic affinity within 0.05 eV (about 0.5% of an ionisation energy), and in none a value changed by over 0.2 eV or only one search found the ion.", "check_in_a_second_code": "Psi4 1.11 repeated ωB97M-V's single points for 56 small molecules drawn at random, from its own first guess and with no search for the electronic state. Of 99 adiabatic ionisation energies and affinities, 88 agree within 0.02 eV (about 0.2% of an ionisation energy, or 1% of an affinity), and 9 differ by over 0.1 eV. In 8 of those Psi4's total energies are the higher, as they would be if it stopped in a higher state. The median difference is 0.3 meV. ", "doubts": ["One determinant may give only part of the spin–orbit lowering of the free Ru, so thresholds that produce it may be too high.", "One determinant may give only part of the spin–orbit lowering of the free Ru⁺, so thresholds that produce it may be too high.", "One determinant may give only part of the spin–orbit lowering of the free Ru⁻, so thresholds that produce it may be too high.", "Some of these results are doubtful; see the notes after them."], "ionisation": {"vertical_ionisation_energy": {"eV": {"ωB97M-V": 7.29, "PBE0-D3(BJ)": 7.24, "r²SCAN-D4": 7.24, "B2GP-PLYP-D3(BJ)": 7.24, "CCSD(T)": 7.26}, "agreement": "They agree on its sign, and span 0.05 eV (1% of ωB97M-V's).", "of_which_eV": {"spin–orbit": 0.02}}, "adiabatic_ionisation_energy": {"eV": {"ωB97M-V": 7.3, "PBE0-D3(BJ)": 7.25, "r²SCAN-D4": 7.26, "B2GP-PLYP-D3(BJ)": 7.25, "CCSD(T)": 7.27}, "agreement": "They agree on its sign, and span 0.05 eV (1% of ωB97M-V's).", "of_which_eV": {"zero-point": 0.01, "spin–orbit": 0.03}}, "the_ion's_relaxation_from_the_neutral's_structure_in_ωB97M-V_eV": 0.0, "the_orbital_that_is_emptied_in_ωB97M-V": {"percent_on": {"Ru 4d": 96}, "rms_radius_Å": 1.1, "without_that_electron_it_is_a": "quintet"}}, "attachment": {"vertical_electron_affinity": {"eV": {"ωB97M-V": 0.68, "PBE0-D3(BJ)": 0.66, "r²SCAN-D4": 0.78, "B2GP-PLYP-D3(BJ)": 0.64, "CCSD(T)": 0.85}, "agreement": "They agree on its sign, and span 0.21 eV (31% of ωB97M-V's).", "of_which_eV": {"spin–orbit": 0.09}}, "adiabatic_electron_affinity": {"eV": {"ωB97M-V": 0.73, "PBE0-D3(BJ)": 0.71, "r²SCAN-D4": 0.83, "B2GP-PLYP-D3(BJ)": 0.69, "CCSD(T)": 0.91}, "agreement": "They agree on its sign, and span 0.22 eV (30% of ωB97M-V's).", "of_which_eV": {"zero-point": 0.0, "spin–orbit": 0.1}}, "anion's_vertical_detachment_energy": {"eV": {"ωB97M-V": 0.76, "PBE0-D3(BJ)": 0.74, "r²SCAN-D4": 0.85, "B2GP-PLYP-D3(BJ)": 0.71, "CCSD(T)": 0.92}, "agreement": "They agree on its sign, and span 0.21 eV (28% of ωB97M-V's).", "of_which_eV": {"spin–orbit": 0.1}}, "the_ion's_relaxation_from_the_neutral's_structure_in_ωB97M-V_eV": -0.04, "the_extra_electron's_orbital_in_the_relaxed_anion_in_ωB97M-V": {"percent_on": {"Ru 5s": 82, "Ru 4d": 8, "beyond the free atoms' filled and partly filled shells": 8}, "rms_radius_Å": 2.6, "without_that_electron_it_is_a": "quartet"}}, "breaking": {"a_threshold_is": "The least energy that an electron has to bring, for two parts at rest in their lowest forms. An ion can appear later than that, since no barrier or rate of breaking is calculated, and attachment happens only at the molecule's resonances, which aren't calculated either. A negative threshold means that the step gives out energy. To break a bond into neutrals or an ion pair, an electron usually has to excite the molecule first, which can take several eV more than the energy given. Only the breaks that are listed were calculated, and another, such as one within a ligand or the loss of H2 or HX, may need less.", "breaks": [{"parts": [{"species": "Ru", "name": "ruthenium atom", "spins": {"Ru": "quintet", "Ru⁺": "quartet", "Ru⁻": "quartet"}, "in_ωB97M-V_eV": {"adiabatic ionisation energy": 6.88, "adiabatic electron affinity": 0.95}}, {"species": "NH2", "name": "amino radical", "spins": {"NH2": "doublet", "NH2⁺": "triplet", "NH2⁻": "singlet"}, "in_ωB97M-V_eV": {"adiabatic ionisation energy": 11.11, "adiabatic electron affinity": 0.67}}], "thresholds": [{"bond dissociation energy at 0 K": "Ru(NH2) → Ru + NH2", "eV": {"ωB97M-V": 2.82, "PBE0-D3(BJ)": 2.62, "r²SCAN-D4": 2.69, "B2GP-PLYP-D3(BJ)": 2.64, "CCSD(T)": 2.65}, "agreement": "They agree on its sign, and span 0.20 eV (7% of ωB97M-V's).", "of_which_eV": {"zero-point": -0.11, "spin–orbit": 0.02}}, {"dissociative ionisation": "e⁻ + Ru(NH2) → Ru⁺ + NH2 + 2 e⁻", "eV": {"ωB97M-V": 9.7, "PBE0-D3(BJ)": 9.93, "r²SCAN-D4": 10.2, "B2GP-PLYP-D3(BJ)": 9.79, "CCSD(T)": 9.86}, "agreement": "They agree on its sign, and span 0.50 eV (5% of ωB97M-V's).", "of_which_eV": {"zero-point": -0.11, "spin–orbit": -0.13}, "dissociation_energy_of_Ru(NH2)⁺_into_these_in_ωB97M-V_eV": 2.4}, {"dissociative ionisation": "e⁻ + Ru(NH2) → Ru + NH2⁺ + 2 e⁻", "eV": {"ωB97M-V": 13.93, "PBE0-D3(BJ)": 13.72, "r²SCAN-D4": 13.77, "B2GP-PLYP-D3(BJ)": 13.72, "CCSD(T)": 13.77}, "agreement": "They agree on its sign, and span 0.21 eV (2% of ωB97M-V's).", "of_which_eV": {"zero-point": -0.17, "spin–orbit": 0.02}, "dissociation_energy_of_Ru(NH2)⁺_into_these_in_ωB97M-V_eV": 6.62}, {"dissociative attachment": "e⁻ + Ru(NH2) → Ru⁻ + NH2", "eV": {"ωB97M-V": 1.87, "PBE0-D3(BJ)": 1.85, "r²SCAN-D4": 1.85, "B2GP-PLYP-D3(BJ)": 1.78, "CCSD(T)": 1.62}, "agreement": "They agree on its sign, and span 0.25 eV (13% of ωB97M-V's).", "of_which_eV": {"zero-point": -0.11, "spin–orbit": 0.01}, "dissociation_energy_of_Ru(NH2)⁻_into_these_in_ωB97M-V_eV": 2.61}, {"dissociative attachment": "e⁻ + Ru(NH2) → Ru + NH2⁻", "eV": {"ωB97M-V": 2.15, "PBE0-D3(BJ)": 2.08, "r²SCAN-D4": 2.16, "B2GP-PLYP-D3(BJ)": 2.0, "CCSD(T)": 1.92}, "agreement": "They agree on its sign, and span 0.24 eV (11% of ωB97M-V's).", "of_which_eV": {"zero-point": -0.12, "spin–orbit": 0.02}, "dissociation_energy_of_Ru(NH2)⁻_into_these_in_ωB97M-V_eV": 2.88}, {"ion pair": "e⁻ + Ru(NH2) → Ru⁺ + NH2⁻ + e⁻", "eV": {"ωB97M-V": 9.03, "PBE0-D3(BJ)": 9.39, "r²SCAN-D4": 9.67, "B2GP-PLYP-D3(BJ)": 9.15, "CCSD(T)": 9.14}, "agreement": "They agree on its sign, and span 0.64 eV (7% of ωB97M-V's).", "of_which_eV": {"zero-point": -0.12, "spin–orbit": -0.13}}]}], "notes": ["In ωB97M-V the lowest dissociative ionisation here is e⁻ + Ru(NH2) → Ru⁺ + NH2 + 2 e⁻, at 9.70 eV. It's the lowest in the other methods too.", "In ωB97M-V the lowest dissociative attachment here is e⁻ + Ru(NH2) → Ru⁻ + NH2, at 1.87 eV. It's the lowest in the other methods too."]}, "structures": [{"species": "Ru(NH2)", "spin": "quartet", "⟨S²⟩_in_ωB97M-V": 3.76, "spins_relaxed": ["doublet", "quartet", "sextet"], "starts_relaxed": {"by the learned potential": 54, "by DFT": 15}, "in_ωB97X-D3(BJ)": {"parts": [{"part": "Ru", "count": 1, "Hirshfeld_charge_e": 0.21, "Hirshfeld_spin": 2.8}, {"part": "NH2", "count": 1, "distances_Å": {"Ru–N": 1.901}, "Hirshfeld_charge_e": -0.22, "Hirshfeld_spin": 0.2}], "zero_point_energy_eV": 0.633, "harmonic_wavenumbers_cm⁻¹": "129 634 658 1568 3564 3658", "atoms_Å": "Ru 0.000 0.000 0.000; N 0.901 1.234 -1.130; H 1.618 0.981 -1.795; H 0.723 2.228 -1.147"}}, {"species": "Ru(NH2)⁺", "spin": "quintet", "⟨S²⟩_in_ωB97M-V": 6.01, "spins_relaxed": ["singlet", "triplet", "quintet", "septet"], "electronic_energies_of_other_low_spins_over_this_one_eV": {"triplet": {"ωB97M-V": 0.25, "PBE0-D3(BJ)": 0.39, "r²SCAN-D4": 0.37, "B2GP-PLYP-D3(BJ)": 0.44}, "singlet": {"ωB97M-V": 0.37, "PBE0-D3(BJ)": 0.54, "r²SCAN-D4": 0.54, "B2GP-PLYP-D3(BJ)": 0.56, "note": "This is a mixture of spins (⟨S²⟩ is 0.82 in ωB97M-V), so the pure singlet's gap may differ much."}}, "starts_relaxed": {"by the learned potential": 34, "by DFT": 10}, "in_ωB97X-D3(BJ)": {"parts": [{"part": "Ru", "count": 1, "Hirshfeld_charge_e": 0.9, "Hirshfeld_spin": 3.4}, {"part": "NH2", "count": 1, "distances_Å": {"Ru–N": 1.898}, "Hirshfeld_charge_e": 0.1, "Hirshfeld_spin": 0.6}], "zero_point_energy_eV": 0.644, "harmonic_wavenumbers_cm⁻¹": "494 610 633 1528 3516 3613", "atoms_Å": "Ru 0.000 0.000 0.000; N 0.062 0.258 1.879; H 0.545 1.026 2.336; H -0.383 -0.355 2.556"}}, {"species": "Ru(NH2)⁻", "spin": "triplet", "⟨S²⟩_in_ωB97M-V": 2.43, "spins_relaxed": ["singlet", "triplet", "quintet"], "electronic_energies_of_other_low_spins_over_this_one_eV": {"quintet": {"ωB97M-V": 0.13, "PBE0-D3(BJ)": 0.08, "r²SCAN-D4": 0.06, "B2GP-PLYP-D3(BJ)": -0.04}, "singlet": {"ωB97M-V": 0.49, "PBE0-D3(BJ)": 0.45, "r²SCAN-D4": 0.4, "B2GP-PLYP-D3(BJ)": 0.51, "note": "This is a mixture of spins (⟨S²⟩ is 1.15 in ωB97M-V), so the pure singlet's gap may differ much. It's probably about twice as large."}}, "starts_relaxed": {"by the learned potential": 30, "by DFT": 9}, "in_ωB97X-D3(BJ)": {"parts": [{"part": "Ru", "count": 1, "Hirshfeld_charge_e": -0.62, "Hirshfeld_spin": 1.91}, {"part": "NH2", "count": 1, "distances_Å": {"Ru–N": 1.953}, "Hirshfeld_charge_e": -0.38, "Hirshfeld_spin": 0.09}], "zero_point_energy_eV": 0.629, "harmonic_wavenumbers_cm⁻¹": "377 519 669 1543 3473 3560", "atoms_Å": "Ru 0.000 0.000 0.000; N 1.794 -0.760 -0.138; H 2.542 -0.266 0.341; H 2.121 -1.005 -1.068"}}], "notes_on_the_results": {"doubts": ["The methods disagree on the spin of Ru(NH2)⁻: the quintet is lower in B2GP-PLYP-D3(BJ), by up to 0.04 eV. The relaxed Ru(NH2)⁻ is taken as the triplet in every method.", "In ωB97M-V, Ru(NH2)⁻ is a mixture of spins (⟨S²⟩ is 2.43, against 2.00 for a pure triplet), and no energy is corrected for that.", "In ωB97M-V, Ru(NH2)⁻ at the neutral's structure is a mixture of spins (⟨S²⟩ is 2.43, against 2.00 for a pure triplet), and no energy is corrected for that."]}, "run_times": ["search over shapes, conformers and spins, with the learned potential OrbMol-v2 (4 atoms): 19 s on 4 vCPUs (AMD EPYC).", "ωB97X-D3(BJ) relaxations of a neutral species, with its vibrations, and its single points in four functionals and with spin–orbit coupling, and its ions at that structure, its Hartree–Fock orbitals and its dipole in small fields, in PySCF, 3 runs (1 to 4 atoms): 36 to 427 s each on 4 vCPUs (AMD EPYC).", "CCSD(T) in a quadruple-zeta basis, in PySCF, 3 runs (4 atoms): 108 to 381 s each on 8 vCPUs (AMD EPYC, Intel Xeon).", "search over the ions' shapes, conformers and spins, with the learned potential OrbMol-v2, 2 runs (3 to 4 atoms): 16 to 25 s each on 4 vCPUs (AMD EPYC).", "ωB97X-D3(BJ) relaxations of a cation, with its vibrations, and its single points in four functionals and with spin–orbit coupling, in PySCF, 3 runs (1 to 4 atoms): 22 to 318 s each on 4 vCPUs (AMD EPYC, Intel Xeon).", "ωB97X-D3(BJ) relaxations of an anion, with its vibrations, and its single points in four functionals and with spin–orbit coupling, in PySCF, 3 runs (1 to 4 atoms): 26 to 406 s each on 4 vCPUs (AMD EPYC, Intel Xeon).", "CCSD(T) in a quadruple-zeta basis, in PySCF, 6 runs (1 to 3 atoms): 9 to 47 s each on 4 vCPUs (AMD EPYC)."]}